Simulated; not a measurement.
{"formula": "C12H15N3O", "space_group": "P-1", "property": "relaxed structure and formation energy", "method": {"name": "r²SCAN+rVV10", "program": "dft", "known_error": "On molecular and organic crystals with hydrogen in our tests, none with a Hubbard U, it put 14 formation energies 0.1 eV per atom below their measured enthalpies, and made volumes 5% too small, on average. Its competing phases and elements may have used any of our builds. Put on one zero, their energies agreed within 0.13 meV per atom in nine of ten, but about one magnetic run in fifty ended in another state."}, "notes": ["The hull is built from a list of measured and predicted phases of these elements, in the same method. Most of those were relaxed by a learned potential and then loosely by DFT, which in a few left the potential's cell as it was.", "The formation energy leaves out zero-point energy, which matters with so much hydrogen, and in our tests those of compounds rich in N–H bonds lay 0.06 to 0.19 eV per atom below their measured enthalpies.", "The cohesive energy is relative to free atoms, and not to free molecules.", "An organic compound can lie far above the hull and still keep, since its bonds change only over high barriers.", "The groups are judged by their atoms' distances, and leave out bonds to metals.", "A label such as C1 counts that element's sites, in the structure's order.", "The formation energy is relative to graphite, H₂ molecules, O₂ molecules and N₂ molecules.", "Our list of phases has no other structure of this formula, so none was compared.", "In a crystal of molecules, the gap in r²SCAN+rVV10 was typically 35 to 45% narrower than by G₀W₀ in our tests."], "structure": {"cell": {"a": 5.931, "b": 6.56, "c": 14.028, "alpha": 96.96, "beta": 90.91, "gamma": 100.57}, "sites": [["C", "2i", -0.0138, 0.2232, 0.1229], ["C", "2i", 0.0561, 0.8658, 0.7927], ["C", "2i", 0.0508, 0.9129, 0.3318], ["C", "2i", 0.0761, 0.7967, 0.5652], ["C", "2i", 0.0785, 0.3141, 0.6921], ["C", "2i", 0.0967, 0.0209, 0.2427], ["C", "2i", 0.1826, 0.2043, 0.0716], ["C", "2i", 0.2262, 0.3049, 0.9815], ["C", "2i", 0.2928, 0.0007, 0.1919], ["C", "2i", 0.3214, 0.2922, 0.6721], ["C", "2i", 0.3356, 0.0923, 0.108], ["C", "2i", 0.5214, 0.4589, 0.7023], ["H", "2i", 0.0255, 0.4181, 0.6439], ["H", "2i", 0.0563, 0.3811, 0.7656], ["H", "2i", 0.1357, 0.6902, 0.9037], ["H", "2i", 0.0733, 0.2684, 0.9335], ["H", "2i", 0.2094, 0.8459, 0.7541], ["H", "2i", 0.2115, 0.9236, 0.3726], ["H", "2i", 0.224, 0.5694, 0.4956], ["H", "2i", 0.2708, 0.4752, 0.9982], ["H", "2i", 0.367, 0.2522, 0.9424], ["H", "2i", 0.3205, 0.5817, 0.3253], ["H", "2i", 0.4143, 0.8089, 0.5313], ["H", "2i", 0.4152, 0.9156, 0.2193], ["H", "2i", 0.4924, 0.0785, 0.071], ["H", "2i", 0.5, 0.6047, 0.6761], ["H", "2i", 0.4618, 0.5087, 0.2191], ["O", "2i", 0.1234, 0.305, 0.4388], ["N", "2i", 0.1165, 0.9997, 0.6076], ["N", "2i", 0.2571, 0.7185, 0.5305], ["N", "2i", 0.3364, 0.1167, 0.6231]], "relaxed_in": "r²SCAN+rVV10", "before_relaxation": {"source": "a measured one from the Crystallography Open Database", "space_group": "P-1", "cell": {"a": 6.08, "b": 6.815, "c": 14.314, "alpha": 96.86, "beta": 91.28, "gamma": 101.4}, "sites": [["C", "2i", 0.0003, 0.23, 0.1235], ["C", "2i", 0.0407, 0.8525, 0.7938], ["C", "2i", 0.0568, 0.9357, 0.3282], ["C", "2i", 0.0677, 0.7908, 0.5684], ["C", "2i", 0.0689, 0.2845, 0.6945], ["C", "2i", 0.1038, 0.039, 0.2411], ["C", "2i", 0.1852, 0.2093, 0.0739], ["C", "2i", 0.2255, 0.2966, 0.9823], ["C", "2i", 0.2917, 0.0213, 0.1926], ["C", "2i", 0.3025, 0.2689, 0.6729], ["C", "2i", 0.3317, 0.1045, 0.11], ["C", "2i", 0.4983, 0.4341, 0.6997], ["H", "2i", 0.0119, 0.3713, 0.655], ["H", "2i", 0.0581, 0.3351, 0.7601], ["H", "2i", 0.1004, 0.6983, 0.8991], ["H", "2i", 0.1015, 0.2394, 0.9383], ["H", "2i", 0.1674, 0.8348, 0.7612], ["H", "2i", 0.1969, 0.9429, 0.3649], ["H", "2i", 0.2282, 0.6079, 0.5011], ["H", "2i", 0.2393, 0.4403, 0.9934], ["H", "2i", 0.3613, 0.2655, 0.9571], ["H", "2i", 0.371, 0.6006, 0.3291], ["H", "2i", 0.3745, 0.8064, 0.5365], ["H", "2i", 0.394, 0.9521, 0.2159], ["H", "2i", 0.4601, 0.0895, 0.0781], ["H", "2i", 0.4707, 0.5558, 0.6785], ["H", "2i", 0.4773, 0.5457, 0.2331], ["O", "2i", 0.1256, 0.317, 0.4375], ["N", "2i", 0.1056, 0.9835, 0.6128], ["N", "2i", 0.2444, 0.7275, 0.5309], ["N", "2i", 0.3216, 0.1012, 0.6262]]}}, "values": {"formation_energy_eV_per_atom": -0.134, "energy_above_hull_meV_per_atom": 154, "cohesive_energy_eV_per_atom": 4.8, "band_gap_eV": 3.46, "gap_is_direct": false, "least_direct_gap_eV": 3.5, "density_g_per_cm3": 1.36, "volume_Å3_per_atom": 8.58, "magnetic_order": "none", "covalent_groups_of_non_metals_per_formula_unit": {"C12H15N3O": 1}, "dimensions_of_bonding": 0, "is_polar": false, "nearest_neighbours_Å": {"H–N": 1.01, "C–H": 1.08, "C–O": 1.24, "C–N": 1.29, "C–C": 1.39}, "neighbours": {"C1, C2, C9 and C11": "1 H at 1.08 to 1.09 Å and 2 C at 1.39 to 1.40 Å (C–C–C 121°)", "C3": "1 H at 1.09 Å, 1 N at 1.47 Å and 2 C at 1.51 and 1.54 Å", "C4": "1 O at 1.24 Å and 2 N at 1.35 and 1.37 Å", "C5": "2 H at 1.09 and 1.10 Å (107° apart) and 2 C at 1.50 and 1.54 Å (C–C–C 102°)", "C6 and C7": "3 C at 1.39 to 1.51 Å", "C8 and C12": "3 H at 1.09 to 1.10 Å and 1 C at 1.48 to 1.50 Å", "C10": "1 N at 1.29 Å and 2 C at 1.48 and 1.50 Å", "H1, H2, H3, H4, H5, H6, H8, H9, H10, H12, H13, H14 and H15": "1 C at 1.08 to 1.10 Å", "H7": "1 N at 1.02 Å, facing 1 O at 1.81 Å (N–H···O 172°)", "H11": "1 N at 1.01 Å, facing 1 N at 2.68 Å (N–H···N 126°)", "O": "1 C at 1.24 Å", "N1": "2 C at 1.37 and 1.47 Å and 1 N at 1.39 Å", "N2": "2 H at 1.01 and 1.02 Å (121° apart) and 1 C at 1.35 Å", "N3": "1 C at 1.29 Å and 1 N at 1.39 Å (C–N–N 108°)"}, "lowest_mixture_of_other_formulas": [{"formula": "C", "share_of_atoms": 0.355}, {"formula": "NH3", "space_group": "P2_13", "share_of_atoms": 0.258, "formation_energy_eV_per_atom": -0.365, "structure_is_from": "the Materials Project"}, {"formula": "NH3·H2O", "space_group": "Pbca", "share_of_atoms": 0.226, "formation_energy_eV_per_atom": -0.675}, {"formula": "CH4", "space_group": "I-43m", "share_of_atoms": 0.161, "formation_energy_eV_per_atom": -0.258, "structure_is_from": "the Materials Project"}], "energy_above_that_mixture_meV_per_atom": 154}, "measured": ["Measured at an unlisted temperature: a = 6.080 Å, b = 6.815 Å, c = 14.314 Å, α = 96.86°, β = 91.28° and γ = 101.40° (Acta Crystallographica C, 2003; COD 2013423). The relaxed volume is 7.7% smaller. In the measured cell, the relaxed fractional coordinates put every atom but H within 0.21 Å of its measured place, and every H within 0.37 Å. A measured place of H is often rough, above all where it was found with X-rays, which hardly see H and put it too near the atom that it is bonded to."], "notes_on_the_results": {"notes": ["DFT reaches this structure both by itself and after a learned potential has taken the relaxation's first steps. No distortion of lower symmetry was looked for, except any that an order of spins or orbitals brings, so the crystal may be unstable against one.", "Its volume ends 8% smaller than in the measured structure from which it began. The calculation leaves out thermal and zero-point expansion.", "The strongest bonds, judged by their lengths, form separate C₁₂H₁₅ON₃ groups, and the shortest contact between those is H–O at 1.81 Å. Between atoms other than H it is O–N at 2.82 Å.", "No moments survive from a start with parallel spins.", "The band gap is indirect, from the zone-boundary point k = (0, 0.5, 0) to the zone-boundary point k = (0.5, −0.5, 0.5). The least direct gap lies at the zone-boundary point k = (0, 0.5, 0). Here k is in the reciprocal axes of the conventional cell."]}, "run_times": {"relaxation_and_ground_state": ["The learned potential PET-MAD, first guess at the structure, which DFT may not use (62 atoms): 35 s on 4 vCPUs (AMD EPYC).", "r²SCAN+rVV10 single point, 2 runs (62 atoms, 18 k-points, spin-polarised): 11 to 14 s each on 16 vCPUs (AMD EPYC).", "r²SCAN+rVV10 relaxation, 4 runs (62 atoms): from 17 s (12 k-points, 7 steps) to 23 s (18 k-points, 14 steps) on 16 vCPUs (AMD EPYC), summing to 82 s.", "r²SCAN+rVV10 single point with band energies, 2 runs (62 atoms, 18 k-points): 11 s (bands at 29 k-points) and 21 s (bands at 84 k-points) on 16 vCPUs (AMD EPYC).", "Together these used 39 vCPU-minutes."]}}